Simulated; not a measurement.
{"formula": "Rb3La(PO4)2", "space_group": "P-3m1", "property": "effective masses", "method": {"name": "r²SCAN without spin–orbit coupling or phonons, as the bare bands' conductivity masses, averaged over each edge's carriers at 300 K", "program": "The DFT code and BoltzTraP2 26.3.1"}, "notes": ["A carrier's mass is the harmonic mean over directions.", "The distance to the next band is the least at one k-point, among the states within 0.1 eV of the edge.", "A density-of-states mass gives the effective density of states at 300 K, and can lie under the conductivity mass where a band isn't parabolic.", "Values are capped at 50 mₑ. A heavier mass is only rough, and the interpolation's noise can make it far too light.", "The remaining notes are on the crystal's structure and ground state.", "The gap in r²SCAN is typically 20 to 30% too narrow, by our tests."], "caution": "Some of these results are doubtful; see the notes after them.", "values": {"electron_mass_mₑ": "over 50", "electron_masses_by_direction_mₑ": {"in the ab plane": "over 50", "along c": 41}, "electron_density_of_states_mass_mₑ": 22, "effective_density_of_conduction_states_at_300_K_per_cm3": 2.6e+21, "conduction_bottom_at": "Γ", "distance_to_the_next_conduction_band_eV": 0.0, "hole_mass_mₑ": 12, "hole_masses_by_direction_mₑ": {"in the ab plane": 8.7, "along c": "over 50"}, "hole_density_of_states_mass_mₑ": 21, "effective_density_of_valence_states_at_300_K_per_cm3": 2.4e+21, "valence_top_at": "A", "distance_to_the_next_valence_band_eV": 0.0}, "structure": {"cell": {"a": 5.87, "c": 8.147}, "sites": [["Rb", "1a", 0, 0, 0], ["Rb", "2d", "1/3", "2/3", 0.2566], ["La", "1b", 0, 0, 0.5], ["P", "2d", "1/3", "2/3", 0.7414], ["O", "2d", "1/3", "2/3", 0.9267], ["O", "6i", 0.1901, 0.8099, 0.6733]], "relaxed_in": "r²SCAN", "starting_structure": "a calculated one, made by putting other elements into a structure from the Materials Project or the Crystallography Open Database and relaxing it with the learned potential PET-OMat"}, "ground_state": {"method": "r²SCAN", "program": "dft", "energy_above_hull_meV_per_atom": 42, "magnetic_order": "none"}, "notes_on_the_results": {"notes": ["Electrons, whose edge lies at Γ: 120 mₑ in the ab plane and 41.0 along c, with a harmonic mean of 72. Their density-of-states mass, with all bands and valleys, is 22.1 mₑ. At the edge's own wavevector, the next band lies 0.03 eV higher. Among the states within 0.1 eV of the edge, that vertical distance falls to zero.", "The valence band comes within 0.02 eV of its top at Γ too.", "Holes, whose edge lies at A: 8.66 mₑ in the ab plane and 59 along c, with a harmonic mean of 12.1. Their band comes within 0.02 eV of that edge at Γ, where the gap counts as direct. Their density-of-states mass, with all bands and valleys, is 21.1 mₑ. Two bands meet at the edge, to within 5 meV.", "With spin–orbit coupling the conduction bottom is at A, so the electrons' masses may differ from these.", "A check of the slopes at some points suggests that the interpolation makes the electrons about 9% too heavy.", "The remaining notes are on the crystal's structure and ground state.", "The crystal lies 42 meV per atom above another structure of this formula, one built by analogy with a form of K₃LaP₂O₈, in space group P2_1/m."], "on_the_method": {"known_error": "We have no test on bands as narrow as its electrons' and holes', whose masses depend strongly on the functional, and whose real carriers often hop as small polarons."}}, "run_times": {"this_property": ["r²SCAN single point with band energies, 3 runs (14 atoms, 48 k-points): from 5 s (bands at 5 k-points) to 8 s (bands at 43 k-points) on 4 vCPUs (AMD EPYC), summing to 21 s.", "r²SCAN single point with band energies, 3 runs (14 atoms, 48 k-points): from 8 s (bands at 177 k-points) to 17 s (bands at 320 k-points) on 16 vCPUs, summing to 39 s.", "BoltzTraP2, band interpolation and Boltzmann transport (14 atoms, 14 bands, 232 irreducible k-points): 21 s on 4 vCPUs (Intel Xeon).", "Together these used 13 vCPU-minutes."]}}